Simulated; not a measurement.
{"formula": "Zr2RhZn2In6", "space_group": "P4/mmm", "property": "relaxed structure and formation energy", "method": {"name": "r²SCAN", "program": "dft", "known_error": "On alloys and other crystals with few anions or none in our tests, it missed measured formation enthalpies by 0.05 eV per atom and volumes by 1.5% on average. Its competing phases and elements may have used any of our builds. Put on one zero, their energies agreed within 0.13 meV per atom in nine of ten, but about one magnetic run in fifty ended in another state."}, "notes": ["A learned potential took the relaxation's first steps, and DFT finished it. No distortion of lower symmetry was looked for, except any that an order of spins or orbitals brings, so the crystal may be unstable against one.", "The hull is built from a list of measured and predicted phases of these elements, in the same method. Most of those were relaxed by a learned potential and then loosely by DFT, which in a few left the potential's cell as it was.", "In our tests the cohesive energies of 22 transition metals missed by 0.4 eV per atom on average, and a compound carries its elements' errors in proportion.", "The states at the Fermi level are averaged over about 0.1 eV.", "A label such as In1 counts that element's sites, in the structure's order.", "Our list of phases has no other structure of this formula, so none was compared."], "values": {"formation_energy_eV_per_atom": -0.378, "energy_above_hull_meV_per_atom": 13, "cohesive_energy_eV_per_atom": 3.48, "band_gap_eV": 0.0, "states_at_fermi_level_per_eV_per_atom": 0.31, "unenhanced_sommerfeld_coefficient_mJ_per_K2_per_mol_of_atoms": 0.72, "density_g_per_cm3": 8.22, "volume_Å3_per_atom": 20.29, "magnetic_order": "none", "dimensions_of_bonding": 3, "is_polar": false, "nearest_neighbours_Å": {"Rh–In": 2.69, "Zn–In": 2.9, "Zr–Zn": 2.99}, "neighbours": {"Zr": "4 Zn at 2.99 Å and 8 In (4 at 3.10 and 4 at 3.12 Å) [cuboctahedron]", "Rh": "8 In at 2.69 Å [cube]", "Zn": "4 In at 2.90 Å, 4 Zr at 2.99 Å and 4 Zn at 3.12 Å [cuboctahedron]", "In1": "4 Zn at 2.90 Å, 4 Zr at 3.12 Å and 4 In at 3.19 Å [cuboctahedron]", "In2": "2 Rh at 2.69 Å (110° apart), 2 Zr at 3.10 Å and 7 In (1 at 3.10, 4 at 3.12 and 2 at 3.19 Å)"}, "shortest_distances_of_other_pairs_Å": {"Zr–Rh": 3.73}, "lowest_mixture_of_other_formulas": [{"formula": "Zr2Zn3In3", "space_group": "Pmmm", "share_of_atoms": 0.485, "formation_energy_eV_per_atom": -0.371, "structure_is_by_analogy": true}, {"formula": "RhIn3", "space_group": "P4_2/mnm", "share_of_atoms": 0.273, "formation_energy_eV_per_atom": -0.392, "structure_is_from": "the Materials Project"}, {"formula": "ZrIn3", "space_group": "I4/mmm", "share_of_atoms": 0.197, "formation_energy_eV_per_atom": -0.335, "structure_is_from": "the Materials Project"}, {"formula": "Rh2ZrIn", "space_group": "I4/mmm", "share_of_atoms": 0.045, "formation_energy_eV_per_atom": -0.85, "structure_is_from": "OQMD"}], "energy_above_that_mixture_meV_per_atom": 13}, "structure": {"cell": {"a": 4.407, "c": 11.49}, "sites": [["Zr", "2g", 0, 0, 0.3247], ["Rh", "1a", 0, 0, 0], ["Zn", "2e", 0, 0.5, 0.5], ["In", "2h", 0.5, 0.5, 0.336], ["In", "4i", 0, 0.5, 0.1349]], "relaxed_in": "r²SCAN", "before_relaxation": {"source": "a calculated one, made by putting other elements into a structure from the Materials Project or the Crystallography Open Database and relaxing it with the learned potential PET-OMat", "space_group": "P4/mmm", "cell": {"a": 4.464, "c": 11.511}, "sites": [["Zr", "2g", 0, 0, 0.323], ["Rh", "1a", 0, 0, 0], ["Zn", "2e", 0, 0.5, 0.5], ["In", "2h", 0.5, 0.5, 0.3358], ["In", "4i", 0, 0.5, 0.1347]]}}, "notes_on_the_results": {"notes": ["The formation energy is relative to ω-Zr (lower in r²SCAN than its usual form), fcc Rh, hcp Zn and tetragonal In.", "No lower state came from starting with parallel or opposed spins."]}, "run_times": {"relaxation_and_ground_state": ["The learned potential PET-MAD, first guess at the structure, which DFT may not use (11 atoms): 17 s on 4 vCPUs (AMD EPYC).", "r²SCAN single point, 7 runs (11 atoms): from 9 s (144 k-points, light settings) to 22 s (144 k-points, spin-polarised, light settings) on 4 vCPUs (AMD EPYC), summing to 1.7 min.", "r²SCAN single point, 4 runs (22 atoms, 72 k-points, spin-polarised, light settings): 14 to 17 s each on 16 vCPUs (AMD EPYC), summing to 62 s.", "r²SCAN relaxation (11 atoms, 196 k-points, 5 steps): 10 s on 16 vCPUs (AMD EPYC).", "r²SCAN single point with band energies (11 atoms, 196 k-points, bands at 121 k-points): 13 s on 16 vCPUs (AMD EPYC).", "Together these used 31 vCPU-minutes."]}}